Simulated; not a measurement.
{"formula": "Sr4Th3UN8", "space_group": "R-3m", "property": "magnetic ground state among collinear orders", "method": {"name": "r²SCAN", "program": "dft", "known_error": "On compounds of Ce, Yb and the actinides in our tests, it told rightly whether a magnet has a net moment or is an antiferromagnet in 29 of 41, and gave moments to 30 of 43 that have no magnetic order. Its competing phases and elements may have used any of our builds. Put on one zero, their energies agreed within 0.13 meV per atom in nine of ten, but about one magnetic run in fifty ended in another state."}, "notes": ["The moments are spins alone, and a site's is that within a sphere whose radius is about 0.4 of its atom's shortest bond.", "A label such as N2 counts that element's sites, in the structure's order.", "The values with spin–orbit coupling rest on a further run, with no atom moved and the spins started along c. All the others leave it out. A small change in an actinide's spin doesn't show that the coupling matters little.", "The polarisation is averaged over about 0.1 eV.", "A partly filled 5f shell has several states in r²SCAN, and a calculation can end in one that is up to 0.1 eV per atom above the lowest, with another gap and another ranking of the magnetic orders. In our tests, r²SCAN's volumes for metals with moments on uranium ran from 4% too small to 7% too large. In our tests against measurement, r²SCAN bound U₂N₃ too strongly, by 0.12 to 0.15 eV per atom, though it had UN's formation energy right.", "The moments on uranium are the spins alone, without the orbital moment, which opposes the spin and is usually as large or larger. The real moments on uranium, and their order, may be quite different, and in many such metals they vanish.", "r²SCAN can give a metal moments that are too large, or that the real one lacks, and can choose the wrong order."], "caution": "Some of these results are doubtful; see the notes after them.", "structure": {"cell": {"a": 7.365, "c": 18.104}, "sites": [["Sr", "3a", 0, 0, 0], ["Sr", "9e", 0.5, 0, 0], ["Th", "9d", 0.5, 0, 0.5], ["U", "3b", 0, 0, 0.5], ["N", "6c", 0, 0, 0.2358], ["N", "18h", 0.1576, 0.8424, 0.5678]], "relaxed_in": "r²SCAN", "starting_structure": "a calculated one from the Alexandria database"}, "values": {"magnetic_order": "ferromagnetic", "kind_of_order_is_decided_in_this_method": false, "net_moment_μB_per_formula_unit": 1.26, "magnetisation_T": 0.052, "site_moments_μB": {"U": 1.04, "N2": -0.03}, "spin_polarisation_at_fermi_level_percent": 45, "with_spin_orbit": {"sizes_of_spin_moments_μB": {"U": 0.95}, "net_spin_moment_μB_per_formula_unit": 1.17}, "without_it_on_the_same_k_points": {"sizes_of_spin_moments_μB": {"U": 1.04}, "net_spin_moment_μB_per_formula_unit": 1.23}, "list_of_orders": [{"order": "spins opposed in 2/3 of the U–U pairs at 7.36 Å and 2/3 at 7.38 Å", "energy_meV_per_magnetic_atom": -1.1}, {"order": "spins opposed in 2/3 of the U–U pairs at 7.36 Å and 1/3 at 7.38 Å", "energy_meV_per_magnetic_atom": -0.2}, {"order": "parallel spins", "energy_meV_per_magnetic_atom": 0}, {"order": "spins opposed in none of the U–U pairs at 7.36 Å and all at 7.38 Å", "energy_meV_per_magnetic_atom": 3.5}]}, "ground_state": {"method": "r²SCAN", "program": "dft", "energy_above_hull_meV_per_atom": 9}, "notes_on_the_results": {"notes": ["By their coarse meshes of k-points, the list's energies can be several meV off.", "The magnetic order is undecided, since the lowest states are too close to rank with confidence. One of them has opposed spins and no net moment, and the values are for another.", "This is the lowest state found from seven collinear starts. The list's distances and energies, per U, are from rougher runs with fewer k-points, on the structure relaxed from parallel spins. With the full k-points, and relaxed only where that promised a gain, the best other state lies 0.6 meV per U higher. The list leaves out the state without moments, which lies at +462.", "The ground state's Fermi level lies about 0.6 eV above a gap of about 0.4 eV, with 1 electron between them for every 16 atoms. DFT can miss strong correlation in the 5f bands of uranium, so the real states at the Fermi level may be quite different."]}}